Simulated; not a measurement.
{"formula": "In3Ga12Al", "space_group": "P4/mmm", "property": "optical response and colour of a metal", "method": {"name": "r²SCAN", "program": "dft", "known_error": "In our tests on 21 metals, its reflectance near 633 nm missed the measured one by 4 percentage points in the median, but by 19 to 28 in copper, TiN and AuAl₂, and in an earlier test by 38 in VN."}, "notes": ["The spectrum is that of independent particles, without local fields or spin–orbit coupling. The free electrons' damping isn't calculated, but taken as 0.1 eV. The transitions between bands are smeared by 0.1 eV, and their lifetimes, which would smooth peaks and dips, are left out.", "A reflectance is a flat surface's at normal incidence, and the colour is that of its mirror reflection in daylight. They and ε are means over polarisations. The film is free-standing and has that mean ε, and the sunlight is AM1.5G. The sphere is far smaller than the wavelength, and a value for a range is a mean over photon energy.", "The lowest plasmon is taken as the first energy at which ε₁ rises through zero with an ε₂ under 2, or under 5 if that zero is sharp. The strongest peak of energy loss can lie far higher. Over 8 eV ε₁ often grazes zero, so the plasmon can be many eV wide, and another zero could have counted. Its energy hasn't been tested against measurement."], "caution": "The crystal's structure or ground state is in some doubt; see the notes after the results.", "structure": {"cell": {"a": 3.972, "c": 19.984}, "sites": [["In", "1a", 0, 0, 0], ["In", "2g", 0, 0, 0.2392], ["Ga", "1c", 0.5, 0.5, 0], ["Ga", "1d", 0.5, 0.5, 0.5], ["Ga", "2h", 0.5, 0.5, 0.2926], ["Ga", "4i", 0, 0.5, 0.1217], ["Ga", "4i", 0, 0.5, 0.3933], ["Al", "1b", 0, 0, 0.5]], "relaxed_in": "r²SCAN", "starting_structure": "a calculated one from the Alexandria database"}, "values": {"unscreened_plasma_energy_of_free_electrons_eV": 8.19, "least_unscreened_plasma_energy_over_polarisations_eV": 5.79, "polarisation_of_plasmon_and_onset": "across c", "lowest_plasmon_eV": 13.07, "interband_onset_eV": null, "reflectance_percent": {"450 nm": 90, "550 nm": 90, "633 nm": 89, "650 nm": 89}, "permittivity_at_633_nm": {"ε1": -52, "ε2": 24}, "interband_ε2": {"0.5 eV": 265, "0.75 eV": 142, "1 eV": 90, "1.25 eV": 65, "1.5 eV": 49, "2 eV": 22, "3 eV": 6.0, "5 eV": 1.5}, "plasmonic_quality_−ε1/ε2_at_633_nm": 2.2, "colour_CIELAB": {"L*": 96, "a*": 0, "b*": 0, "C*": 0}, "sunlight_absorbed_by_an_opaque_piece_percent": 10, "daylight_through_a_10_nm_film_percent": 9, "width_of_hyperbolic_range_eV": 0.0, "absorption_of_a_small_sphere_in_water_um2_per_um3": {"400 to 700 nm": 2.9, "700 to 1350 nm": 0.86}, "mean_interband_ε2_from_800_to_2500_nm": 108}, "ground_state": {"method": "r²SCAN", "program": "dft", "energy_above_hull_meV_per_atom": 122, "magnetic_order": "none"}, "notes_on_the_results": {"notes": ["The free electrons' plasma energy is 8.19 eV (9.2 across c and 5.8 along c). The plasmon is given for light polarised across c, where the crystal conducts best. With the transitions between bands, the lowest plasmon lies at 13.07 eV, where that polarisation's ε₁ rises through zero and ε₂, with the free electrons' part, is 0.08.", "For light polarised across c, the ε₂ of the transitions between bands is already over 1 at 0.3 eV, the lowest energy that is looked at, so no onset is given. A clear window, in which it stays under 1 just above the plasmon, is looked for only where the plasmon lies under 5 eV.", "The absorption of a small sphere of it in water has no strong, clear peak between 0.5 and 5 eV, but rises to 37 μm² per μm³ by 5 eV. The sphere's plasmon needs ε₁ near −3.5 and a small ε₂.", "The remaining notes are on the crystal's structure and ground state.", "The crystal's relaxation moved far from the starting structure."]}, "run_times": {"this_property": ["r²SCAN single point with independent-particle optics (16 atoms, 256 k-points, 128-point k-mesh for the optics, 198 bands, k·p interpolation between the k-points): 5.5 min on 4 vCPUs (Intel Xeon)."]}}